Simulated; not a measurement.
{"material": "amorphous Hf₅₉La₃₀Si₁₁ oxide", "family": "amorphous high-κ oxides", "design": {"base": "Hf", "second": "La", "second_percent": 30, "third": "Si", "third_percent": 11, "fourth": null, "fourth_percent": 0, "nitrogen": 0}, "nominal_atomic_percent": {"Hf": 20.7, "La": 10.53, "O": 64.91, "Si": 3.86}, "method": "One cell of this glass, which learned potentials quenched from the melt and DFT then relaxed. One cell's values scatter about the glass's. Springs kept the hot anions from pairing. So fast a quench leaves more disorder than a real glass has, and the composition may really crystallise or unmix. VASP then calculated the cells in r²SCAN+rVV10 at one k-point, without spin. A cell counts as relaxed if no force is over 0.15 eV/Å. A learned potential proposes how the ions follow a strain or a field, and directions in which it slides are pinned. That can leave one cell's modulus a fifth too high. The moduli are Voigt's averages, an upper bound. Neighbours are counted within 1.32 times the cation's usual distance to its three nearest anions, and their means are over the cations. The mean bond length averages each kind of bond's median. The formation energy is from the elements' crystals and molecules, whose runs had their own cutoff and k-meshes, with no correction. The electrons' responses are plain r²SCAN's. The spectrum is of independent electrons on a finer mesh, with the empty bands raised by HSE06's shift. Tauc's line is fitted where α is 30,000 to 200,000 per cm, and no gap is given where it ends well below the cells' lowest transitions. The index is at 633 nm, from ε∞ in a finite field, with that spectrum's dispersion.", "check_against_measurements": {"summary": "Against measurements on dense films and bulk glasses of oxides and oxynitrides, this method's mean error, and its root-mean-square error in a change, were: density 1% low and 5% (45 cases); Young's modulus 18% low and 21% (29 cases); index 1% high and 3% (34 cases); dielectric constant κ 3% low and 37% (76 cases); Tauc gap 13% low and 23% (31 cases, and 1 with no value). Over amorphous materials of all sorts, they were 1% high and 2% for 50 bond lengths, and 1% high and 13% for 53 coordination numbers. No formation energy or thermal conductivity was compared.", "properties": {"density": {"bar": "met", "least_change_taken_as_resolved": "12%"}, "Young's modulus": {"bar": "missed, with an error in a change of 21% (23% among films), against a bar of 11% and 64% for predicting no change", "least_change_taken_as_resolved": "26%"}, "refractive index": {"bar": "missed, with an error in a change of 4.1% among films, against a bar of 3.5% and 19% for predicting no change", "least_change_taken_as_resolved": "7%"}, "dielectric constant κ": {"bar": "missed, with an error in a change of 37% (45% among films), against a bar of 15% and 90% for predicting no change", "least_change_taken_as_resolved": "57%"}, "Tauc gap": {"bar": "missed, with an error in a change of 23%, against a bar of 9% and 39% for predicting no change", "least_change_taken_as_resolved": "26%"}, "mean bond length": {"bar": "missed, with an error in a change of 2.7% among films, against a bar of 2% and 22% for predicting no change", "least_change_taken_as_resolved": "4%"}, "mean coordination number": {"bar": "missed, with an error in a change of 13% (15% among films), against a bar of 10% and 69% for predicting no change", "least_change_taken_as_resolved": "17%"}}}, "known_limit": "In the comparison with measurements, five of nine films with much La or Zr had a calculated κ of 1.6 to 1.8 times the measured one, though two of LaLuO₃ had a third too little. So a rise in κ that comes from adding either may not be real.", "atoms_in_the_cell": {"Hf": 21, "La": 12, "O": 66, "Si": 3}, "density_g_per_cm3": 7.365, "youngs_modulus_gpa": 85.14, "mean_coordination": 5.944, "mean_bond_length_angstrom": 2.19, "formation_energy_ev_per_atom": -3.674, "static_dielectric_constant": 16.369, "refractive_index": 1.983, "tauc_gap_ev": 5.683, "bulk_modulus_gpa": 73.454, "shear_modulus_gpa": 32.575, "electronic_dielectric_constant": 3.827, "hse06_gap_between_levels_at_gamma_ev": 5.455, "failures": [], "structure_from_the_learned_potential": {"cubic_cell_side_angstrom": 11.382, "positions_angstrom": {"Hf": [[4.64, 7.404, 0.767], [2.313, 3.27, 7.251], [10.733, 2.722, 5.824], [1.815, 11.074, 7.966], [10.702, 2.309, 8.982], [1.93, 2.46, 4.062], [8.66, 5.381, 7.039], [4.513, 9.414, 9.085], [6.669, 6.937, 3.267], [10.809, 5.444, 9.569], [10.148, 7.538, 4.305], [9.088, 9.633, 1.636], [5.124, 7.326, 6.76], [3.076, 9.625, 5.217], [3.307, 6.231, 9.56], [10.498, 1.733, 2.568], [8.052, 8.472, 6.577], [1.275, 4.126, 0.955], [5.594, 11.029, 0.736], [0.814, 10.231, 2.543], [7.553, 3.003, 9.221]], "La": [[10.39, 10.868, 5.672], [8.198, 11.014, 9.343], [4.838, 3.539, 0.777], [7.726, 3.163, 4.109], [1.062, 8.915, 10.613], [2.258, 1.137, 11.009], [8.551, 4.964, 0.992], [6.683, 10.342, 4.016], [7.519, 7.672, 9.982], [0.776, 7.648, 7.143], [2.716, 5.952, 4.028], [5.03, 0.919, 6.87]], "O": [[1.528, 10.645, 0.783], [9.226, 4.044, 5.671], [0.002, 3.177, 3.878], [7.446, 10.757, 1.597], [0.544, 9.549, 8.449], [4.742, 10.569, 5.04], [10.024, 1.37, 7.212], [0.053, 3.669, 10.307], [1.007, 6.716, 9.399], [6.709, 1.351, 8.507], [6.916, 4.062, 7.451], [9.595, 1.421, 4.459], [5.51, 3.043, 3.013], [4.466, 3.277, 6.962], [2.282, 9.289, 3.448], [2.314, 4.069, 5.361], [8.638, 6.7, 5.372], [5.421, 5.485, 5.701], [2.826, 10.439, 9.724], [10.275, 11.247, 1.757], [2.566, 3.726, 2.562], [7.457, 5.195, 3.055], [4.73, 9.377, 1.193], [5.192, 7.816, 10.16], [0.926, 0.654, 3.406], [0.583, 0.82, 9.301], [10.116, 6.385, 2.566], [0.23, 3.549, 7.538], [8.956, 2.91, 2.102], [8.619, 9.049, 8.387], [1.195, 1.765, 5.923], [4.914, 5.702, 8.142], [2.891, 1.504, 8.086], [6.743, 6.996, 1.107], [9.074, 6.064, 10.35], [2.513, 4.708, 8.554], [6.923, 3.752, 10.905], [7.284, 6.782, 7.595], [10.302, 6.256, 7.73], [8.034, 10.365, 5.866], [0.538, 6.899, 4.852], [4.697, 6.769, 2.767], [8.133, 8.406, 3.068], [4.562, 1.252, 0.092], [11.183, 5.687, 0.354], [8.955, 9.287, 11.119], [9.002, 1.759, 9.951], [6.3, 1.368, 4.797], [4.392, 5.552, 11.182], [10.099, 8.617, 6.104], [6.319, 8.036, 5.127], [11.359, 8.324, 1.355], [10.506, 9.443, 3.569], [5.926, 8.99, 7.655], [9.245, 4.01, 8.61], [3.645, 10.383, 7.335], [2.806, 7.552, 11.188], [6.032, 10.416, 10.176], [1.41, 6.056, 2.095], [1.36, 10.226, 6.089], [3.72, 1.634, 4.515], [0.491, 2.359, 1.227], [5.208, 0.447, 2.615], [2.678, 3.476, 11.22], [3.436, 7.707, 5.641], [3.434, 7.81, 8.238]], "Si": [[0.01, 6.717, 1.619], [5.399, 4.571, 7.055], [5.096, 1.638, 3.685]]}}, "structure_relaxed_by_dft": {"cubic_cell_side_angstrom": 11.391, "positions_angstrom": {"Hf": [[4.675, 7.38, 0.77], [2.326, 3.278, 7.2], [10.763, 2.739, 5.794], [1.812, 11.084, 7.99], [10.717, 2.317, 8.954], [1.943, 2.476, 4.014], [8.667, 5.387, 7.047], [4.518, 9.418, 9.098], [6.675, 6.919, 3.28], [10.825, 5.436, 9.573], [10.153, 7.544, 4.331], [9.088, 9.638, 1.663], [5.101, 7.329, 6.782], [3.044, 9.645, 5.253], [3.301, 6.209, 9.576], [10.525, 1.734, 2.548], [8.025, 8.491, 6.578], [1.276, 4.144, 0.921], [5.571, 11.026, 0.763], [0.811, 10.241, 2.545], [7.574, 3.001, 9.221]], "La": [[10.36, 10.88, 5.674], [8.211, 11.025, 9.47], [4.831, 3.524, 0.775], [7.76, 3.139, 4.104], [1.11, 8.928, 10.643], [2.236, 1.162, 11.002], [8.544, 4.971, 0.997], [6.619, 10.31, 3.993], [7.532, 7.672, 9.986], [0.783, 7.643, 7.173], [2.723, 5.985, 4.032], [5.043, 0.91, 6.894]], "O": [[1.534, 10.675, 0.793], [9.229, 4.037, 5.687], [0.019, 3.203, 3.851], [7.442, 10.774, 1.585], [0.562, 9.541, 8.481], [4.705, 10.592, 5.054], [10.07, 1.366, 7.194], [0.074, 3.661, 10.302], [1.02, 6.707, 9.44], [6.733, 1.346, 8.509], [6.929, 4.076, 7.464], [9.645, 1.441, 4.442], [5.533, 3.039, 3.007], [4.48, 3.269, 6.992], [2.262, 9.295, 3.481], [2.338, 4.091, 5.317], [8.626, 6.7, 5.382], [5.408, 5.492, 5.722], [2.847, 10.46, 9.744], [10.285, 11.25, 1.766], [2.601, 3.715, 2.5], [7.479, 5.185, 3.085], [4.779, 9.346, 1.264], [5.218, 7.833, 10.186], [0.941, 0.666, 3.391], [0.571, 0.813, 9.31], [10.113, 6.425, 2.568], [0.241, 3.551, 7.526], [8.979, 2.908, 2.089], [8.574, 9.121, 8.383], [1.22, 1.814, 5.881], [4.924, 5.701, 8.174], [2.87, 1.507, 8.074], [6.77, 6.973, 1.117], [9.063, 6.035, 10.336], [2.49, 4.781, 8.438], [6.938, 3.728, 10.917], [7.289, 6.797, 7.608], [10.315, 6.259, 7.743], [8.018, 10.35, 5.792], [0.532, 6.91, 4.874], [4.704, 6.735, 2.772], [8.112, 8.418, 3.072], [4.532, 1.246, 0.113], [11.17, 5.688, 0.353], [8.971, 9.265, 11.155], [9.029, 1.772, 9.949], [6.308, 1.361, 4.811], [4.432, 5.546, 11.179], [10.086, 8.617, 6.125], [6.297, 8.028, 5.13], [11.389, 8.336, 1.352], [10.507, 9.438, 3.57], [5.911, 8.996, 7.645], [9.267, 4.006, 8.606], [3.628, 10.372, 7.346], [2.842, 7.545, 11.204], [6.012, 10.422, 10.206], [1.399, 6.051, 2.101], [1.328, 10.27, 6.11], [3.726, 1.667, 4.538], [0.526, 2.361, 1.222], [5.182, 0.447, 2.628], [2.68, 3.531, 11.164], [3.394, 7.719, 5.68], [3.449, 7.808, 8.281]], "Si": [[0.005, 6.724, 1.616], [5.405, 4.575, 7.075], [5.103, 1.646, 3.704]]}}, "run_times": ["melt and quench on the learned potential PET-MAD-S 1.6 (with VASP's single points, to correct its pressure), 6 runs (97 to 102 atoms): 4,172 to 11,183 s each on 4 vCPUs (AMD EPYC, Intel Xeon).", "r²SCAN+rVV10 relaxation in VASP, 6 runs (97 to 102 atoms): 709 to 2,314 s each on 16 vCPUs (AMD EPYC, Intel Xeon).", "r²SCAN response to a field in VASP, 4 runs (97 to 102 atoms): 1,216 to 4,374 s each on 16 vCPUs (AMD EPYC, Intel Xeon).", "r²SCAN+rVV10 force constants in VASP, 4 runs (97 to 102 atoms): 734 to 1,434 s each on 16 vCPUs (AMD EPYC, Intel Xeon).", "r²SCAN+rVV10 elastic constants in VASP, 6 runs (97 to 102 atoms): 1,402 to 3,711 s each on 16 vCPUs (AMD EPYC).", "HSE06 levels in VASP, 4 runs (97 to 102 atoms): 359 to 520 s each on 16 vCPUs (AMD EPYC).", "r²SCAN optical spectrum in VASP, 4 runs (97 to 102 atoms): 882 to 1,553 s each on 16 vCPUs (AMD EPYC)."]}